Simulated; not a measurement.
{"material": "amorphous Ta₇₂Si₂₁Ti₇ oxide", "nominal_atomic_percent": {"O": 70.24, "Si": 6.25, "Ta": 21.43, "Ti": 2.08}, "how_its_cells_were_made": "The learned potential PET-MAD-S 1.6 cooled 6 melts of about 101 atoms (starting temperature 4200 to 4500 K) at 91 to 99 K/ps, with its pressure corrected to DFT's, to 45% of their starting temperature, and then to 300 K in a few ps. VASP, in r²SCAN+rVV10 without spin, then relaxed each glass's atoms and volume at 0 K. Springs kept the hot anions from pairing. So fast a quench leaves more disorder than a real glass has, and the composition may really crystallise or unmix.", "cells": 6, "density": {"method": "The volume that VASP's r²SCAN+rVV10 gave after the learned potential's quench.", "known_error": "It was 4% from the measured density (root mean square) in 45 oxide glasses and dense films.", "g_per_cm3": 6.05}, "thermal_conductivity": {"method": "Calculated by the harmonic theory of Allen and Feldman, in r²SCAN+rVV10 without spin, by our plane-wave PAW DFT code. That relaxed each cell's atoms again at its volume, to 0.003 eV/Å, and found its force constants by perturbation theory, at 500 eV and Γ. They were interpolated to 4×4×4 wavevectors, with the long-ranged forces of the Born charges. A mode's diffusivity sums its couplings to the others by the heat flux, and we gave that sum's delta function a Gaussian's standard deviation of 1.1 to 1.2 meV, which is four spacings of the lower half of the modes. The modes have Bose–Einstein statistics, and the structure is frozen at every temperature. Anharmonicity, the long free paths of sound waves, any electrons' heat and a film's interfaces are left out.", "known_error": "It usually reads low, and it failed its check on films. For about 55 bulk oxide glasses at room temperature, it gave a median 0.8 of the measured value, and 0.65 to 1.1 for eight in ten. About a quarter of those were measured as diffusivities, which we multiplied by our own heat capacities. For 19 oxide and nitride films the median was 0.8 too, but that range was 0.5 to 1.6, and it predicted the changes between one laboratory's films no better than assuming none. In–Zn and In–Ga–Zn oxides read 0.45 to 0.75, and no oxide of Hf or Zr could be checked. Other temperatures are nearly unchecked, and the cold values can be much lower still, as Si₃N₄'s was at 100 K.", "numerical_tests": "In tests on three to fourteen oxide cells each, other k-points, a higher cutoff or HSE06 moved the value at 300 K by under 2%. Twice the atoms moved Al₂O₃'s by 2%, and SiO₂'s by −1 ± 8%. VASP's force constants, with our own sum, agreed within 3% in two cells.", "at_300_k_w_per_m_k": 0.619, "its_standard_error_over_the_cells": 0.01, "by_cell_at_300_k_w_per_m_k": {"1": 0.656, "2": 0.657, "3": 0.612, "4": 0.605, "5": 0.562, "6": 0.62}, "thermal_diffusivity_at_300_k_mm2_per_s": 0.305, "by_temperature_w_per_m_k": {"100 K": 0.334, "150 K": 0.441, "200 K": 0.518, "250 K": 0.575, "300 K": 0.619, "400 K": 0.679, "500 K": 0.716, "600 K": 0.74}}, "minimum_thermal_conductivity": {"method": "Cahill and Pohl's formula, for comparison, with the speeds of sound from Voigt's averages of VASP's r²SCAN+rVV10 elastic constants. For those a learned potential proposed how the ions follow a strain.", "known_error": "For about 75 oxides and nitrides, the value at 300 K was a median 1.0 times the measured one, and 0.7 to 1.6 for eight in ten. Such cells' Young's moduli average about a fifth under the measured ones, so the speeds are probably a tenth low.", "longitudinal_and_transverse_speeds_km_per_s": [4.06, 2.35], "at_300_k_w_per_m_k": 0.76, "at_high_temperature_w_per_m_k": 0.82}, "thermodynamics": {"method": "Our harmonic sums over the same r²SCAN+rVV10 modes of our DFT code, at constant volume.", "known_error": "They weren't checked against measurements. They leave out anharmonicity, expansion, the glass transition and the configurational entropy.", "heat_capacity_j_per_g_k": {"100 K": 0.142, "150 K": 0.209, "200 K": 0.262, "250 K": 0.303, "300 K": 0.335, "400 K": 0.379, "500 K": 0.406, "600 K": 0.424}, "vibrational_entropy_at_300_k_j_per_k_and_mole_of_atoms": 19.2, "zero_point_energy_mev_per_atom": 78.1}, "vibrations": {"method": "Our sums over the same harmonic r²SCAN+rVV10 modes and Allen–Feldman diffusivities of our DFT code, with the cells pooled. A participation ratio is 1 where all atoms share a mode's energy equally.", "known_error": "They weren't checked against measurements. In four cells of various glasses, VASP's wavenumbers agreed within about 5 cm⁻¹ (root mean square). So small a cell describes the lowest band poorly, and overstates a localised mode's participation ratio.", "columns": ["per cent of the modes", "their mean diffusivity in mm²/s", "per cent of the conductivity at 300 K", "their mean participation ratio at Γ", "per cent of the infrared intensity at Γ, by the Born charges of every cell"], "by_wavenumber_per_cm": {"0 to 100": [10.3, 0.536, 25.4, 0.24, 0.4], "100 to 200": [16.2, 0.354, 25.4, 0.36, 3.0], "200 to 300": [15.4, 0.293, 18.6, 0.39, 9.5], "300 to 400": [14.2, 0.246, 12.8, 0.36, 10.1], "400 to 500": [10.8, 0.163, 5.7, 0.23, 8.9], "500 to 600": [7.8, 0.139, 2.9, 0.16, 12.8], "600 to 700": [7.3, 0.202, 3.2, 0.17, 20.6], "700 to 800": [4.5, 0.299, 2.3, 0.18, 12.8], "800 to 900": [4.1, 0.324, 1.8, 0.19, 8.9], "900 to 1000": [4.7, 0.245, 1.2, 0.16, 7.5], "1000 to 1100": [3.8, 0.177, 0.5, 0.1, 4.6], "1100 to 1200": [0.8, 0.104, 0.0, 0.05, 0.9]}}, "dielectric_response": {"method": "Perturbation theory in r²SCAN+rVV10 by our DFT code, on a shifted 2×2×2 mesh, with the ions' part from the harmonic modes at Γ. One soft mode can dominate that part in a cell, so these are medians over every cell.", "known_error": "These weren't themselves checked against measurements. In 356 oxide cells both constants were a median 2% above those of a method in VASP, whose static constant erred by about 25% against measured oxides. That one was 1.6 to 1.8 times too high for five of nine films with much La or Zr, and only 0.4 to 0.6 of the four highest measured constants, those of Nb₂O₅, SrTa₂O₆, LaLuO₃ and a bismuth borate.", "electronic_dielectric_constant": 3.76, "static_dielectric_constant": 13.7, "mean_born_charges_e": {"O": -2.32, "Si": 4.05, "Ta": 5.96, "Ti": 4.73}}, "run_times": ["r²SCAN+rVV10 relaxation, perturbation theory with a field and Allen–Feldman sums in our DFT code, 6 runs (97 to 104 atoms): 515 to 671 s each on 16 vCPUs (AMD EPYC)."]}